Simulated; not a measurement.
{"series": "Ions by the loss of NH3 from Ga(NH3)X, in the gas", "what_changes": "the ligand X", "about": "These values are gathered from the members' own records, and the series may have further members that aren't given here. A pair of members is compared in the methods that have both. The methods disagree on it if two put it in opposite orders, each by more than any stated margin, and it's otherwise too close to tell if one is within that margin. Signs are counted likewise. A percentage is null where the mean size is within the margin. Agreement between methods doesn't show that they're right.", "quantities": [{"quantity": "the threshold at 0 K of dissociative ionisation, in eV", "methods_and_checks": ["A threshold is the least energy that an electron has to bring for the parts at rest, with no barrier or resonance calculated, and a negative one means that the step gives out energy. Single points in PySCF, in a triple-zeta basis with diffuse functions (quadruple zeta for CCSD(T)), on ωB97X-D3(BJ) structures, with a shared spin–orbit shift and, unless the value is vertical, zero-point energy. A member may never have been made. Each ion has the lowest form that any start reached. Other isomers weren't searched for, and may lie lower. The check that follows covers only the members that are marked as within it. On 16 measured thresholds of dissociative ionisation (of halomethanes, three hydrides and three carbonyls), ωB97M-V is off by a mean of 0.25 eV (2.1%), which passes the limit of 3% that was set beforehand, as do its trends."], "members": [{"member": "e⁻ + GaH(NH3) → GaH⁺ + NH3 + 2 e⁻ (X = H)", "ωB97M-V": 8.82, "PBE0-D3(BJ)": 8.79, "r²SCAN-D4": 8.81, "B2GP-PLYP-D3(BJ)": 8.75, "CCSD(T)": 8.85}, {"member": "e⁻ + GaMe(NH3) → GaMe⁺ + NH3 + 2 e⁻ (X = Me)", "ωB97M-V": 8.11, "PBE0-D3(BJ)": 8.05, "r²SCAN-D4": 8.08, "B2GP-PLYP-D3(BJ)": 8.07, "CCSD(T)": 8.17}, {"member": "e⁻ + GaCl(NH3) → GaCl⁺ + NH3 + 2 e⁻ (X = Cl)", "ωB97M-V": 10.3, "PBE0-D3(BJ)": 10.23, "r²SCAN-D4": 10.26, "B2GP-PLYP-D3(BJ)": 10.23, "CCSD(T)": 10.3}], "agreement": {"margin": 0.05, "all methods": {"on_each_member's_sign": {"agree": 3, "disagree": 0}, "on_each_pair's_order": {"agree": 3, "disagree": 0}}, "PBE0-D3(BJ) against ωB97M-V": {"on_each_member's_sign": {"agree": 3, "disagree": 0}, "on_each_pair's_order": {"agree": 3, "disagree": 0}, "mean_difference": -0.0533, "mean_absolute_difference_as_percent_of_the_mean_size": 0.6, "mean_absolute_difference_in_changes_between_members_as_percent_of_their_mean_size": 1.8}, "r²SCAN-D4 against ωB97M-V": {"on_each_member's_sign": {"agree": 3, "disagree": 0}, "on_each_pair's_order": {"agree": 3, "disagree": 0}, "mean_difference": -0.0267, "mean_absolute_difference_as_percent_of_the_mean_size": 0.3, "mean_absolute_difference_in_changes_between_members_as_percent_of_their_mean_size": 1.4}, "B2GP-PLYP-D3(BJ) against ωB97M-V": {"on_each_member's_sign": {"agree": 3, "disagree": 0}, "on_each_pair's_order": {"agree": 3, "disagree": 0}, "mean_difference": -0.06, "mean_absolute_difference_as_percent_of_the_mean_size": 0.7, "mean_absolute_difference_in_changes_between_members_as_percent_of_their_mean_size": 1.4}, "CCSD(T) against ωB97M-V": {"on_each_member's_sign": {"agree": 3, "disagree": 0}, "on_each_pair's_order": {"agree": 3, "disagree": 0}, "mean_difference": 0.03, "mean_absolute_difference_as_percent_of_the_mean_size": 0.3, "mean_absolute_difference_in_changes_between_members_as_percent_of_their_mean_size": 2.7}}}, {"quantity": "the threshold at 0 K of dissociative attachment, with the electron on what remains, in eV", "methods_and_checks": ["A threshold is the least energy that an electron has to bring for the parts at rest, with no barrier or resonance calculated, and a negative one means that the step gives out energy. Single points in PySCF, in a triple-zeta basis with diffuse functions (quadruple zeta for CCSD(T)), on ωB97X-D3(BJ) structures, with a shared spin–orbit shift and, unless the value is vertical, zero-point energy. A member may never have been made. Each ion has the lowest form that any start reached. Other isomers weren't searched for, and may lie lower. Thresholds of attachment aren't checked against measurements."], "members": [{"member": "e⁻ + GaH(NH3) → GaH⁻ + NH3 (X = H)", "ωB97M-V": 0.32, "PBE0-D3(BJ)": 0.23, "r²SCAN-D4": 0.16, "B2GP-PLYP-D3(BJ)": 0.33, "CCSD(T)": 0.25}, {"member": "e⁻ + GaCl(NH3) → GaCl⁻ + NH3 (X = Cl)", "ωB97M-V": 0.22, "PBE0-D3(BJ)": 0.15, "r²SCAN-D4": 0.1, "B2GP-PLYP-D3(BJ)": 0.22, "CCSD(T)": 0.18}], "agreement": {"margin": 0.05, "all methods": {"on_each_member's_sign": {"agree": 2, "disagree": 0}, "on_each_pair's_order": {"agree": 1, "disagree": 0}}, "PBE0-D3(BJ) against ωB97M-V": {"on_each_member's_sign": {"agree": 2, "disagree": 0}, "on_each_pair's_order": {"agree": 1, "disagree": 0}, "mean_difference": -0.08, "mean_absolute_difference_as_percent_of_the_mean_size": 29.6, "mean_absolute_difference_in_changes_between_members_as_percent_of_their_mean_size": 20.0}, "r²SCAN-D4 against ωB97M-V": {"on_each_member's_sign": {"agree": 2, "disagree": 0}, "on_each_pair's_order": {"agree": 1, "disagree": 0}, "mean_difference": -0.14, "mean_absolute_difference_as_percent_of_the_mean_size": 51.9, "mean_absolute_difference_in_changes_between_members_as_percent_of_their_mean_size": 40.0}, "B2GP-PLYP-D3(BJ) against ωB97M-V": {"on_each_member's_sign": {"agree": 2, "disagree": 0}, "on_each_pair's_order": {"agree": 1, "disagree": 0}, "mean_difference": 0.005, "mean_absolute_difference_as_percent_of_the_mean_size": 1.9, "mean_absolute_difference_in_changes_between_members_as_percent_of_their_mean_size": 10.0}, "CCSD(T) against ωB97M-V": {"on_each_member's_sign": {"agree": 2, "disagree": 0}, "on_each_pair's_order": {"agree": 1, "disagree": 0}, "mean_difference": -0.055, "mean_absolute_difference_as_percent_of_the_mean_size": 20.4, "mean_absolute_difference_in_changes_between_members_as_percent_of_their_mean_size": 30.0}}}]}